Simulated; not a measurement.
{"formula": "Cs3Pb2Cl7", "space_group": "I4/mmm", "property": "relaxed structure and formation energy", "method": {"name": "r²SCAN+rVV10", "program": "dft"}, "notes": ["A learned potential took the relaxation's first steps, and DFT finished it. No distortion of lower symmetry was looked for, except any that an order of spins or orbitals brings, so the crystal may be unstable against one.", "The values with spin–orbit coupling rest on a further run, with no atom moved. All the others leave it out. In our tests on four compounds of Pb, formation energies lay 0.12 eV per atom below measured enthalpies on average without the coupling, and 0.03 below with it.", "The hull is built from a list of measured and predicted phases of these elements, in the same method. Most of those were relaxed by a learned potential and then loosely by DFT, which in a few left the potential's cell as it was.", "Without spin–orbit coupling, which lowers free atoms of Tl, Pb, Bi and Po, the cohesive energy is too high.", "A label such as Cs1 counts that element's sites, in the structure's order.", "The formation energy is relative to bcc Cs, fcc Pb and Cl₂ molecules.", "Our list of phases has no other structure of this formula, so none was compared.", "Without spin–orbit coupling, the gap in r²SCAN+rVV10 of a halide of Tl or Pb is typically about 10% too narrow.", "With spin–orbit coupling a gap in r²SCAN+rVV10 is usually too narrow, so it needn't be nearer the real one than the gap without."], "values": {"formation_energy_eV_per_atom": -1.896, "energy_above_hull_meV_per_atom": 25, "cohesive_energy_eV_per_atom": 3.37, "band_gap_eV": 2.72, "gap_is_direct": true, "least_direct_gap_eV": 2.72, "density_g_per_cm3": 3.97, "volume_Å3_per_atom": 37.01, "magnetic_order": "none", "formation_energy_with_spin_orbit_eV_per_atom": -1.847, "band_gap_with_spin_orbit_eV": 1.71, "least_direct_gap_with_spin_orbit_eV": 1.71, "dimensions_of_bonding": 3, "is_polar": false, "nearest_neighbours_Å": {"Pb–Cl": 2.81, "Cs–Cl": 3.37}, "neighbours": {"Cs1": "12 Cl (8 at 3.89 and 4 at 3.97 Å) [CsCl₁₂ cuboctahedron]", "Cs2": "9 Cl (1 at 3.37, 4 at 3.68 and 4 at 4.01 Å)", "Pb": "6 Cl (5 at 2.81 and 1 at 2.85 Å) [PbCl₆ octahedron, angles 87 to 93°]", "Cl1": "2 Pb at 2.85 Å (180° apart) and 4 Cs at 3.97 Å", "Cl2": "1 Pb at 2.81 Å and 5 Cs (1 at 3.37 and 4 at 4.01 Å)", "Cl3": "2 Pb at 2.81 Å (174° apart) and 4 Cs (2 at 3.68 and 2 at 3.89 Å)"}, "lowest_mixture_of_other_formulas": [{"formula": "Cs4PbCl6", "space_group": "R-3c", "share_of_atoms": 0.524, "formation_energy_eV_per_atom": -2.113, "structure_is_from": "the Materials Project"}, {"formula": "CsPb2Cl5", "space_group": "I4/mcm", "share_of_atoms": 0.476, "formation_energy_eV_per_atom": -1.71, "structure_is_from": "the Materials Project"}], "energy_above_that_mixture_meV_per_atom": 25}, "structure": {"cell": {"a": 5.61, "c": 28.218}, "sites": [["Cs", "2a", 0, 0, 0], ["Cs", "4e", 0, 0, 0.18], ["Pb", "4e", 0, 0, 0.399], ["Cl", "2b", 0, 0, 0.5], ["Cl", "4e", 0, 0, 0.2992], ["Cl", "8g", 0, 0.5, 0.0954]], "relaxed_in": "r²SCAN+rVV10", "before_relaxation": {"source": "a calculated one from the Alexandria database", "space_group": "I4/mmm", "cell": {"a": 5.727, "c": 28.844}, "sites": [["Cs", "2a", 0, 0, 0], ["Cs", "4e", 0, 0, 0.1821], ["Pb", "4e", 0, 0, 0.399], ["Cl", "2b", 0, 0, 0.5], ["Cl", "4e", 0, 0, 0.3007], ["Cl", "8g", 0, 0.5, 0.0982]]}}, "notes_on_the_results": {"notes": ["Through its 6 Cl, Pb shares corners with 5 Pb (Pb–Cl–Pb 174 to 180°). That count leaves out Cs.", "The relaxed crystal is itself among the listed phases, one from Alexandria.", "No moments survive from a start with parallel spins.", "The band gap is direct, at the zone-boundary point k = (0.5, 0.5, 0). Here k is in the reciprocal axes of the conventional cell."], "on_the_method": {"known_error": "On compounds with a large volume per atom in our tests, it missed measured formation enthalpies by 0.06 eV per atom and volumes by 1.7% on average. Its competing phases and elements may have used any of our builds. Put on one zero, their energies agreed within 0.13 meV per atom in nine of ten, but about one magnetic run in fifty ended in another state."}}, "run_times": {"relaxation_and_ground_state": ["The learned potential PET-MAD, first guess at the structure, which DFT may not use (12 atoms): 12 s on 4 vCPUs (AMD EPYC).", "r²SCAN+rVV10 single point, 2 runs (12 atoms, 25 k-points): 6 s and 11 s (spin-polarised) on 4 vCPUs (AMD EPYC).", "r²SCAN+rVV10 relaxation (12 atoms, 25 k-points, 8 steps): 24 s on 4 vCPUs (AMD EPYC).", "r²SCAN+rVV10 relaxation (12 atoms, 100 k-points, 2 steps): 4 s on 16 vCPUs (AMD EPYC).", "r²SCAN+rVV10 single point with band energies (12 atoms, 25 k-points, bands at 29 k-points): 5 s on 16 vCPUs (AMD EPYC).", "r²SCAN+rVV10 single point with band energies (12 atoms, 25 k-points, bands at 7 k-points): 8 s on 4 vCPUs (AMD EPYC).", "r²SCAN+rVV10+SOC single point with band energies, 2 runs (12 atoms, 25 k-points): 6 s (bands at 6 k-points) and 10 s (with a search for the band edges over many further k-points) on 16 vCPUs.", "Together these used 11 vCPU-minutes."]}}